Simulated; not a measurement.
{"formula": "Rb2CdCl4", "space_group": "I4/mmm", "property": "point defect", "of": {"defect": "interstitial Cd"}, "method": {"name": "r²SCAN+rVV10 supercell at one k-point, searched from several starting structures in PBEsol, corrected for its size, and set against HSE06's band edges", "program": "VASP 6.6.1, with our DFT code for the band edges and the permittivity, and pydefect 0.10.1 for the correction"}, "notes": ["Charges from +2 to 0 were calculated, in a supercell of 56 atoms whose images lie 10.3 Å apart. There, at one mean-value k-point, away from Γ, VASP relaxed seven defect structures with PBEsol, and then, with r²SCAN+rVV10, the best at each charge that the defect held. A relaxation stops, often at its first step in the second functional, once it is predicted to gain under 4 meV more in the first or 8 meV in the second, and that gain is counted. One that runs out of steps may have up to 50 meV left. The size correction (after Kumagai and Oba) uses a static permittivity of 5.1 to 11.2 by axis.", "The remaining notes are on the crystal's structure and ground state.", "The gap of a halide in r²SCAN+rVV10 is typically 25 to 35% too narrow, by our tests."], "caution": "Some of these results are doubtful; see the notes after them.", "values": {"host_band_gap_eV": 4.58, "stable_charges": [2, 0], "further_charges_may_be_stable": true, "transition_levels": [{"charges": "+2/0", "above_valence_band_eV": 3.22, "below_conduction_band_eV": 1.37}], "formation_energy_with_fermi_level_at_valence_band_top_eV": {"+2": -4.94, "+1": -1.27, "0": 1.5}, "formation_energy_with_fermi_level_in_mid_gap_eV": -0.36, "growth_for_these_energies": {"favours_the_defect": "most", "chemical_potentials_from_elements_at_0_K_eV": {"Cd": 0.0}, "in_equilibrium_with": ["the phases into which the crystal would decompose, in its place", "elemental Cd"]}, "opposite_growth": {"chemical_potentials_from_elements_at_0_K_eV": {"Cd": -2.12}, "in_equilibrium_with": ["the phases into which the crystal would decompose, in its place", "Cl₂ gas at 1000 K and 1 bar", "solid Rb₄CdCl₆ from the Materials Project", "solid RbCdCl₃ from the Materials Project"], "adds_to_formation_energy_eV": 2.12}, "capture_of_a_carrier": {"charge_before": 0, "captures": "hole", "zero_phonon_line_eV": 2.77, "relaxation_energy_eV": 1.45, "mean_phonon_energy_meV": 15, "huang_rhys_factor": 98.2, "classical_barrier_to_nonradiative_capture_eV": 0.3, "emission_peak_if_radiative_eV": 1.32, "emission_width_at_300_K_eV": 0.65}}, "structure": {"cell": {"a": 5.17, "c": 16.116}, "sites": [["Rb", "4e", 0, 0, 0.3605], ["Cd", "2a", 0, 0, 0], ["Cl", "4c", 0, 0.5, 0], ["Cl", "4e", 0, 0, 0.1613]], "relaxed_in": "r²SCAN+rVV10", "starting_structure": "a calculated one from the Materials Project"}, "ground_state": {"method": "r²SCAN+rVV10", "program": "our DFT code", "energy_above_hull_meV_per_atom": 16, "magnetic_order": "none"}, "notes_on_the_results": {"notes": ["Aligned by the mean electrostatic potential, HSE06's valence-band top lies 0.51 eV below r²SCAN+rVV10's, and its conduction-band bottom 0.25 eV above r²SCAN+rVV10's, whose gap is 3.82 eV with the supercell's settings. Unless it is said below, a deep level stays put while those edges move, so its depth changes by that edge's shift.", "The level (+2/0) takes more than one electron at once (negative U), and there the charge +1 lies 0.45 eV higher.", "At a charge of +2, it has 4 Cl at 2.52 Å. At a charge of 0, it has 6 Cl at 3.40 to 3.62 Å and 4 Rb at 3.45 Å.", "These energies put the crystal 16 meV per atom above its competing phases of other formulas, which is within the functional's error, so it is taken as level with them, which narrows the chemical potentials' range or fixes them.", "At a charge of 0 the defect can capture a hole from the valence-band top, which frees 2.77 eV. The atoms then move, by 11.4 amu^½ Å in mass-weighted distance, and give 1.45 eV to phonons, so the emission peaks at 1.32 eV. Of that relaxation, 0.44 eV is the correction for the cell's size, mostly for the ions' polarisation beyond it. The motion and its forces are only those within the cell. By the forces that set off that motion, the phonons' mean energy is 15 meV, and so the Huang–Rhys factor is 98. That makes the band 0.34 eV wide at half its height in the cold, and 0.65 eV at 300 K. The two states' parabolas cross 0.30 eV up, which is the classical barrier to capture without light. Any error in HSE06's gap passes into these energies. This capture is at the level (+1/0), 2.77 eV above the valence-band top and 1.81 eV below the conduction-band bottom. That isn't among the levels above, since the state at a charge of +1 misses being stable by 0.45 eV where it comes nearest. In that state, with one unpaired electron and 48% of the atoms' spin on one Cd, it has 4 Cl at 2.82 Å. Stiff modes rule the phonons' mean energy, so the Huang–Rhys factor is a lower bound. The hole is taken from its band's edge, though by this method it first traps itself in this crystal, by 0.88 eV, which would lower the zero-phonon line by as much. In our tests in GaN, this method's emission peaks were 0.15 to 0.9 eV too low.", "No run was made at a negative charge, since the search stops where PBEsol shows no level of the defect's own for more electrons, so such a state isn't ruled out.", "Cl₂ is taken as no richer than at 1000 K and 1 bar, and all else is at 0 K. With the Fermi level less than 2.47 eV above the valence-band top its energy is below zero, so it would form until it had pushed the Fermi level back.", "Each charge's spin was chosen at a k-point that splits degenerate levels, and in PBEsol unless another came close there, so a higher one may be the true one. Only its likeliest places were calculated, so a lower one may have been missed. Only the nearest neighbours are listed, so longer bonds may be left out. HSE06 often makes so wide a gap too narrow, by a few tenths of an eV or, in the widest, by over 2 eV, so levels may lie further from one edge or both than is given, and one just inside the true gap may be missed. The edges' error also passes into the formation energies of charged states, and of those with a shallow or localised carrier.", "The remaining notes are on the crystal's structure and ground state.", "Learned potentials relaxed some other structures of this formula and put them higher, and DFT didn't calculate them, so one may still be lower."], "on_the_method": {"known_error": "This sort of defect wasn't checked systematically, but donors' levels deeper than 0.1 eV were 0.4 eV from measured ones on average, and anion vacancies' 0.6 eV; formation energies were 0.5 eV off for Schottky and Frenkel pairs, nearly all in halides, and a like calculation of neutral oxygen vacancies was 0.8 eV off."}}, "run_times": {"this_property": ["Our DFT code, r²SCAN single point, 2 runs (7 atoms): 6 s (75 k-points) and 11 s (200 k-points) on 4 vCPUs (AMD EPYC).", "Our DFT code, r²SCAN single point with band energies, 2 runs (7 atoms, 75 k-points): 8 s (bands at 14 k-points) and 11 s (bands at 50 k-points) on 4 vCPUs (AMD EPYC).", "Our DFT code, HSE06 single point with band energies (7 atoms, 32 k-points, bands at 2 k-points): 21 s on 16 vCPUs (AMD EPYC).", "Our DFT code, r²SCAN single point with band energies (7 atoms, 147 k-points, bands at 4 k-points): 11 s on 4 vCPUs (AMD EPYC).", "Our DFT code, r²SCAN DFPT Γ-point phonons, permittivity and Born charges with their ground state (7 atoms, 75 k-points, further k-points of its own for the field's response): 26 s on 16 vCPUs (AMD EPYC).", "pydefect, finite-size charge corrections, 9 runs: 2 to 3 s each on 4 vCPUs (AMD EPYC), summing to 20 s.", "Its runs, timed or not, include those on the perfect crystal, and any on an element, but not those behind its hull of competing phases."]}}